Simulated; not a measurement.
{"formula": "Mg2RhTe", "space_group": "Cmcm", "property": "plasma frequency and Fermi velocity", "method": {"name": "r²SCAN", "program": "The DFT code and BoltzTraP2 26.3.1", "known_error": "In our tests on 28 metals, its plasma frequencies missed the measured ones by 13% in the median and were mostly too high, most of all in the magnets Fe and FeSn, at 1.7 and 2.6 times the measured."}, "notes": ["BoltzTraP2 interpolated the bands from 516 irreducible k-points. The sums over the Fermi surface are at 300 K, without spin–orbit coupling. The plasma frequency is Drude's, unscreened. All electrons are taken to have one mean free path λ, which isn't calculated. Correlations that make electrons heavier are left out."], "values": {"plasma_frequency_eV": 3.85, "rms_fermi_velocity_1e5_m_per_s": 6.82, "resistivity_times_mean_free_path_1e-16_ohm_m2": 23.7, "lowest_plasma_frequency_eV": 2.88, "highest_plasma_frequency_eV": 5.26, "resistivity_times_mean_free_path_along_best_axis_1e-16_ohm_m2": 14.2, "resistivity_times_mean_free_path_along_worst_axis_1e-16_ohm_m2": 37.2}, "structure": {"cell": {"a": 4.48, "b": 12.578, "c": 6.07}, "sites": [["Mg", "4c", 0, 0.1756, 0.25], ["Mg", "4c", 0, 0.4974, 0.25], ["Rh", "4a", 0, 0, 0], ["Te", "4c", 0, 0.8265, 0.25]], "relaxed_in": "r²SCAN", "starting_structure": "a calculated one from the Alexandria database"}, "ground_state": {"method": "r²SCAN", "program": "dft", "energy_above_hull_meV_per_atom": 122, "magnetic_order": "none"}, "notes_on_the_results": {"notes": ["The plasma frequency is 5.26 eV along a, 2.91 along b and 2.88 along c, with a root mean square of 3.85. On their own k-mesh, these sums have 0.26 states per eV and atom at the Fermi level.", "The resistivity times λ is 14.2 × 10⁻¹⁶ Ω m² along a, 33.7 along b and 37.2 along c, with a harmonic mean of 23.7."]}, "run_times": {"this_property": ["r²SCAN single point with band energies (8 atoms, 320 k-points, bands at 99 k-points): 22 s on 4 vCPUs (Intel Xeon).", "r²SCAN single point with band energies, 4 runs (8 atoms, 320 k-points): from 7 s (bands at 516 k-points) to 16 s (bands at 220 k-points) on 16 vCPUs, summing to 44 s.", "BoltzTraP2, band interpolation and Boltzmann transport, 3 runs (8 atoms, 3 bands): from 4 s (99 irreducible k-points) to 4 s (516 irreducible k-points) on 4 vCPUs (AMD EPYC), summing to 12 s.", "Together these used 14 vCPU-minutes."]}}